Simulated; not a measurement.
{"material": "amorphous SiO₂/largely crystalline HfO₂ with an oxide layer of 50% Ba and 50% Yb", "family": "dipole layers between amorphous silica and largely crystalline hafnia", "design": {"dopant": "Ba", "codopant": "Yb", "share": 50}, "added_cations_1e14_per_cm2": {"Ba": 3.63, "Yb": 3.63}, "method": "Learned potentials made this structure. NEP89 quenched the two films, and PET-MAD relaxed them, and then, with every mass set to 25 u, melted the middle of the stack at 5000 K, held it at 3200 K for 4.5 ps, cooled it to 1400 K in 9 ps and then to 100 K, and relaxed it. r²SCAN in VASP at 420 eV (PAW, Γ point, dipole correction) then relaxed it for up to 12 steps, towards 0.12 eV/Å. Atoms tagged 0 stayed where the potentials put them, and those tagged 2 moved as one body. A threshold shift is the vacuum step of a blank, which is the same stack with a layer of HfO₂, less this stack's. The learned potential is poor for open 4f shells, so it melted Lu in place of Yb, and only the DFT relaxation tells the two apart. There Yb is trivalent, with its 4f electrons held in the core, so their levels are left out of the gap. Our DFT code has no PAW file of Eu, Gd or Yb with 4f in the core, so VASP calculated these cells. The undoped ones are our DFT code's.", "check_against_measurements": "This method missed its check: for six elements, differences between mean shifts were 0.32 V off, where 0.25 was allowed and predicting no change gives 0.44. That supports a large change's direction, and not its size. The other quantities are unchecked. No measured shift was compared for Ba. No measured shift was compared for Yb.", "limits": "There is no silicon channel, gate metal or fixed charge, and the layer was put at the interface by hand. The potentials have no explicit long-range electrostatics. PET-MAD's energies favour large dipoles more than r²SCAN's do, so it probably exaggerates differences between layers. The slab's free faces can set its gap. The melt's height is fixed by an assumed volume for each oxide, which the added thickness mostly repeats.", "note": "This is one small glass. Its step scatters from glass to glass by 0.6 to 1.2 V, depending on the layer, so only the mean of many is a prediction. A state's shares are of its weight inside VASP's PAW spheres, and another division would give other shares.", "zero_of_the_shifts": "The blank only adds HfO₂ to HfO₂, which should shift nothing, yet its vacuum step lies 0.26 ± 0.05 V from that of the stack with no layer, for an unknown cause. So the zero of these shifts is unsure by about that much, and those from the blank were mostly more negative than the measured ones.", "threshold_shift_of_all_cells_V": {"mean": -0.922, "standard_error": 0.08, "cells": 127, "mean_from_the_stack_with_no_layer": -0.654}, "r2SCAN": {"vacuum_step_hafnia_less_silica_eV": 0.77, "slab_gap_eV": 3.395, "highest_filled_state_shares": {"O": 0.91, "Si": 0.0, "Hf": 0.07, "Ba": 0.0, "Yb": 0.01}, "lowest_empty_state_shares": {"O": 0.55, "Si": 0.44, "Hf": 0.0, "Ba": 0.01, "Yb": 0.01}, "threshold_shift_V": -2.355, "largest_force_left_eV_per_angstrom": 0.646, "dopants": {"Ba": {"effective_coordination_number": 4.66, "oxygen_bond_angstrom": 2.659, "share_of_its_oxygens_on_Si": 0.4, "share_of_its_oxygens_on_Hf": 0.53}, "Yb": {"effective_coordination_number": 5.24, "oxygen_bond_angstrom": 2.179, "share_of_its_oxygens_on_Si": 0.28, "share_of_its_oxygens_on_Hf": 0.78}}, "Si_O_Si_bridges": 44, "oxygens_on_one_Si": 8, "O_O_bonds": 0}, "structure_from_the_learned_potentials": {"cell_angstrom": [10.5, 10.5, 29.0], "elements": "O O Si O O O O Si O O O Si O O O Si O Si Si O O O O O O O Si O Si Si O O O Si O O Si O Si O Si O O O O Si O O Si O Si O O O O Si O O Si O O Si Si O O Si Si O Si Si O O O Hf O Hf O Hf Hf Hf Hf Hf O O O O O Hf O O O O O O O Hf O Hf O Hf O Hf O O Hf O Hf O Hf O O O Hf O O O O Hf O O O O O Hf O Hf Hf O O O Hf O Hf O O O O Hf O Hf O O O O O Ba Yb O O O O Ba Ba Ba O Yb Yb O O Yb O O", "tags": "011101100111100111110100110110010101000001100110000011000111101100001101111222121222221211121211222122211122121111222122121211211211111122222121111111111111111111", "positions_angstrom": [[8.967, 6.445, 8.133], [9.922, 0.396, 13.138], [1.637, 3.741, 11.878], [5.03, 6.726, 9.76], [9.405, 0.626, 8.02], [8.941, 6.569, 12.369], [9.275, 4.924, 10.3], [9.169, 3.607, 6.264], [5.308, 5.463, 5.306], [5.365, 2.765, 13.108], [8.156, 9.039, 12.627], [7.807, 7.651, 11.878], [3.694, 6.956, 12.072], [7.286, 8.563, 7.897], [1.901, 3.538, 7.546], [8.647, 0.072, 12.278], [8.664, 0.166, 10.63], [2.024, 4.29, 8.935], [9.728, 10.396, 9.432], [2.791, 9.537, 9.658], [4.008, 9.13, 7.386], [3.548, 4.802, 9.128], [6.119, 5.39, 7.738], [0.86, 5.498, 8.807], [2.951, 1.168, 11.026], [7.549, 1.183, 12.819], [3.455, 10.267, 8.382], [5.37, 0.525, 11.636], [1.948, 10.401, 10.874], [6.698, 5.622, 6.186], [3.082, 10.198, 5.224], [0.64, 0.366, 10.023], [2.336, 0.606, 7.558], [5.235, 10.173, 15.795], [7.866, 4.524, 5.839], [0.956, 2.664, 12.76], [9.377, 0.523, 6.393], [7.292, 7.122, 5.831], [1.704, 3.716, 5.944], [3.676, 7.601, 5.091], [1.979, 0.696, 5.963], [1.726, 9.361, 12.023], [4.248, 6.076, 15.68], [3.804, 6.419, 7.27], [4.608, 0.813, 8.904], [4.72, 3.685, 11.921], [5.52, 0.577, 14.413], [8.884, 2.026, 5.94], [8.414, 7.812, 8.808], [9.402, 3.874, 7.85], [4.685, 5.792, 8.462], [0.396, 0.261, 5.815], [1.632, 3.472, 10.248], [3.184, 4.035, 12.319], [2.661, 4.949, 5.381], [9.754, 5.168, 8.754], [0.123, 4.007, 5.582], [0.746, 5.182, 11.983], [5.942, 1.219, 13.022], [5.554, 5.022, 11.712], [7.83, 7.597, 10.269], [7.172, 8.71, 6.263], [9.585, 5.121, 11.9], [4.87, 2.838, 10.543], [8.358, 9.813, 5.894], [4.127, 9.036, 5.77], [3.829, 6.07, 5.688], [2.122, 2.226, 5.387], [5.079, 6.56, 11.435], [4.485, 1.276, 10.488], [5.762, 9.239, 5.597], [9.732, 8.782, 9.054], [5.54, 5.556, 18.658], [7.58, 1.867, 17.032], [5.566, 8.295, 18.416], [3.881, 9.447, 22.375], [0.38, 5.566, 23.855], [2.128, 1.611, 23.478], [5.429, 7.073, 19.905], [7.377, 4.203, 22.385], [9.012, 8.621, 19.567], [2.13, 6.863, 23.483], [9.12, 5.614, 21.903], [7.382, 8.011, 23.909], [9.117, 0.363, 21.892], [0.379, 8.009, 23.905], [3.219, 6.88, 19.703], [0.379, 4.2, 22.38], [5.849, 0.52, 17.064], [1.517, 8.205, 17.669], [9.333, 2.492, 18.081], [5.632, 8.333, 22.094], [6.184, 8.846, 15.645], [2.128, 5.612, 21.899], [9.186, 5.176, 17.758], [2.148, 5.153, 19.635], [7.377, 2.758, 23.907], [7.379, 9.449, 22.375], [9.126, 3.087, 22.091], [8.935, 5.45, 19.739], [9.128, 8.333, 22.091], [0.378, 9.448, 22.376], [7.374, 0.316, 23.849], [0.395, 9.204, 20.353], [8.337, 8.763, 15.769], [10.245, 8.173, 15.511], [9.125, 1.613, 23.477], [5.627, 3.087, 22.093], [0.03, 6.884, 17.175], [5.63, 5.615, 21.901], [0.423, 1.83, 20.346], [0.058, 5.321, 15.684], [0.252, 3.761, 17.257], [4.437, 1.805, 19.57], [3.881, 0.313, 23.848], [2.131, 3.084, 22.088], [0.379, 2.756, 23.9], [9.11, 1.382, 19.865], [5.626, 0.364, 21.889], [3.88, 8.008, 23.905], [9.382, 10.409, 18.679], [2.129, 8.334, 22.091], [7.392, 9.634, 20.305], [5.631, 6.862, 23.488], [3.988, 9.292, 20.31], [2.157, 8.699, 19.5], [5.627, 1.609, 23.478], [10.283, 6.972, 19.331], [3.795, 4.156, 20.245], [0.371, 0.316, 23.848], [5.703, 3.437, 19.286], [8.71, 8.119, 17.596], [2.352, 1.734, 19.868], [7.098, 1.723, 19.17], [8.473, 0.269, 15.982], [2.258, 0.121, 18.797], [7.376, 5.566, 23.865], [9.128, 6.864, 23.487], [3.876, 2.756, 23.907], [3.879, 4.2, 22.382], [2.126, 0.361, 21.895], [7.601, 6.987, 19.973], [3.879, 5.566, 23.857], [7.411, 4.139, 20.259], [7.586, 6.756, 15.521], [3.753, 3.731, 15.921], [9.862, 2.265, 14.086], [9.029, 4.114, 13.01], [6.013, 3.257, 17.326], [3.678, 9.822, 15.817], [0.297, 4.538, 20.265], [1.773, 7.322, 10.59], [2.821, 7.792, 14.475], [0.922, 0.036, 16.62], [0.722, 2.553, 15.756], [8.631, 5.079, 14.988], [5.805, 6.876, 16.749], [6.266, 7.37, 12.199], [1.941, 3.109, 18.43], [5.602, 10.481, 19.318], [8.301, 3.085, 15.553], [1.491, 5.446, 17.749]]}, "structure_after_r2SCAN": {"cell_angstrom": [10.5, 10.5, 29.0], "elements": "O O Si O O O O Si O O O Si O O O Si O Si Si O O O O O O O Si O Si Si O O O Si O O Si O Si O Si O O O O Si O O Si O Si O O O O Si O O Si O O Si Si O O Si Si O Si Si O O O Hf O Hf O Hf Hf Hf Hf Hf O O O O O Hf O O O O O O O Hf O Hf O Hf O Hf O O Hf O Hf O Hf O O O Hf O O O O Hf O O O O O Hf O Hf Hf O O O Hf O Hf O O O O Hf O Hf O O O O O Ba Yb O O O O Ba Ba Ba O Yb Yb O O Yb O O", "tags": "011101100111100111110100110110010101000001100110000011000111101100001101111222121222221211121211222122211122121111222122121211211211111122222121111111111111111111", "positions_angstrom": [[8.967, 6.445, 8.133], [9.946, 0.257, 12.984], [1.598, 3.724, 11.854], [5.048, 6.766, 9.7], [9.405, 0.626, 8.02], [8.852, 6.503, 12.312], [9.254, 4.9, 10.269], [9.169, 3.607, 6.264], [5.308, 5.463, 5.306], [5.428, 2.803, 12.999], [8.082, 8.958, 12.668], [7.715, 7.585, 11.867], [3.529, 6.947, 11.885], [7.286, 8.563, 7.897], [1.901, 3.538, 7.546], [8.615, -0.038, 12.219], [8.612, 0.012, 10.575], [2.033, 4.304, 8.932], [9.732, 10.367, 9.413], [2.764, 9.547, 9.651], [4.008, 9.13, 7.386], [3.556, 4.803, 9.11], [6.119, 5.39, 7.738], [0.86, 5.498, 8.807], [2.954, 1.191, 11.004], [7.584, 1.146, 12.716], [3.455, 10.267, 8.382], [5.423, 0.573, 11.521], [1.95, 10.429, 10.882], [6.698, 5.622, 6.186], [3.082, 10.198, 5.224], [0.62, 0.359, 10.032], [2.336, 0.606, 7.558], [5.078, 10.022, 15.468], [7.866, 4.524, 5.839], [0.888, 2.595, 12.639], [9.377, 0.523, 6.393], [7.292, 7.122, 5.831], [1.704, 3.716, 5.944], [3.676, 7.601, 5.091], [1.979, 0.696, 5.963], [1.745, 9.409, 12.049], [4.087, 5.913, 15.238], [3.804, 6.419, 7.27], [4.608, 0.813, 8.904], [4.687, 3.721, 11.881], [5.445, 0.586, 14.236], [8.884, 2.026, 5.94], [8.414, 7.812, 8.808], [9.402, 3.874, 7.85], [4.685, 5.792, 8.462], [0.396, 0.261, 5.815], [1.635, 3.475, 10.224], [3.144, 3.995, 12.33], [2.661, 4.949, 5.381], [9.754, 5.168, 8.754], [0.123, 4.007, 5.582], [0.686, 5.151, 11.979], [5.973, 1.253, 12.914], [5.473, 5.082, 11.672], [7.847, 7.598, 10.264], [7.172, 8.71, 6.263], [9.523, 5.064, 11.882], [4.812, 2.899, 10.482], [8.358, 9.813, 5.894], [4.127, 9.036, 5.77], [3.829, 6.07, 5.688], [2.122, 2.226, 5.387], [4.968, 6.6, 11.36], [4.477, 1.328, 10.45], [5.762, 9.239, 5.597], [9.756, 8.761, 8.996], [5.365, 5.33, 18.089], [7.424, 1.581, 16.682], [5.304, 8.085, 17.986], [3.652, 9.252, 21.815], [0.151, 5.371, 23.295], [1.9, 1.416, 22.918], [5.232, 6.77, 19.39], [7.148, 4.008, 21.825], [8.768, 8.48, 19.006], [1.901, 6.668, 22.923], [8.891, 5.418, 21.343], [7.153, 7.816, 23.35], [8.888, 0.168, 21.332], [0.15, 7.814, 23.345], [3.009, 6.718, 19.184], [0.15, 4.005, 21.82], [5.716, 0.251, 16.783], [1.357, 8.006, 17.11], [9.095, 2.41, 17.719], [5.403, 8.138, 21.534], [5.993, 8.699, 15.205], [1.899, 5.417, 21.339], [8.91, 5.036, 17.187], [1.972, 4.968, 19.166], [7.148, 2.563, 23.347], [7.15, 9.254, 21.815], [8.897, 2.892, 21.531], [8.708, 5.299, 19.207], [8.899, 8.138, 21.531], [0.149, 9.253, 21.816], [7.145, 0.121, 23.289], [0.159, 9.033, 19.79], [8.165, 8.6, 15.209], [10.064, 7.964, 14.999], [8.896, 1.418, 22.917], [5.398, 2.892, 21.533], [-0.157, 6.723, 16.679], [5.402, 5.42, 21.341], [0.229, 1.675, 19.862], [-0.094, 5.103, 15.265], [0.086, 3.593, 16.942], [4.18, 1.641, 19.073], [3.652, 0.118, 23.288], [1.902, 2.889, 21.528], [0.15, 2.561, 23.34], [8.901, 1.272, 19.446], [5.397, 0.169, 21.329], [3.651, 7.813, 23.345], [9.042, 10.321, 18.189], [1.9, 8.139, 21.531], [7.15, 9.399, 19.793], [5.402, 6.667, 22.928], [3.665, 9.224, 19.784], [1.929, 8.517, 18.962], [5.398, 1.414, 22.918], [10.032, 6.82, 18.78], [3.671, 4.062, 19.736], [0.142, 0.121, 23.288], [5.506, 3.208, 18.812], [8.525, 7.974, 17.048], [2.138, 1.456, 19.387], [6.87, 1.56, 18.82], [8.303, 0.058, 15.505], [1.959, -0.068, 18.233], [7.147, 5.371, 23.305], [8.899, 6.669, 22.927], [3.647, 2.561, 23.347], [3.65, 4.005, 21.822], [1.897, 0.166, 21.335], [7.383, 6.804, 19.415], [3.65, 5.371, 23.297], [7.205, 3.992, 19.736], [7.372, 6.628, 14.991], [3.514, 3.575, 15.643], [9.719, 2.156, 13.875], [8.904, 3.994, 12.869], [5.84, 2.969, 16.872], [3.514, 9.728, 15.43], [0.058, 4.373, 19.687], [1.496, 7.395, 10.642], [2.542, 7.635, 14.324], [0.74, -0.189, 16.038], [0.579, 2.369, 15.505], [8.376, 4.829, 14.915], [5.632, 6.748, 16.284], [6.144, 7.433, 12.104], [1.795, 2.993, 18.054], [5.368, 10.285, 18.921], [8.094, 2.795, 15.226], [1.284, 5.304, 17.311]]}, "run_times": ["melt and quench of 2 cells with the learned potential PET-MAD, 64 runs (162 atoms): 2,030 to 5,521 s each on 4 vCPUs (AMD EPYC, Intel Xeon).", "r²SCAN relaxation in VASP, 128 runs (162 atoms): 865 to 6,816 s each on 16 vCPUs (AMD EPYC, Intel Xeon).", "HSE06 single point in VASP, 4 runs (162 atoms): 1,138 to 2,024 s each on 16 vCPUs (AMD EPYC, Intel Xeon)."]}